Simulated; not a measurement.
{"formula": "Sc2Mo3Si4", "space_group": "Pnma", "property": "surface energy and work function", "of": {"face": "(0 0 1)", "termination": "Sc2Mo2, with Si at 0.20 Å beneath it as cut"}, "method": {"name": "r²SCAN on a slab", "program": "dft", "known_error": "In our r²SCAN tests, work functions were 0.2 eV too low on average and up to 0.7 (37 faces of 16 crystals), and five elements' mean surface energies within 21% of measurement; compounds' are untested."}, "notes": ["The surface stress is rough: in our test on one face of a metal, it went from 0.8 to 1.9 N/m with the mesh and the thickness.", "The cut breaks 14.5 Mo–Si (2.49 to 2.72 Å), 14.5 Sc–Si (2.72 to 2.86 Å), 9.7 Sc–Mo (3.14 to 3.15 Å), 4.8 Mo–Mo (3.00 Å) and 4.8 Sc–Sc (3.45 Å) bonds per nm², for the two new faces together.", "The slab is bare and stoichiometric. A learned potential (PET-OMat) chose its cut and starting positions, from which r²SCAN relaxed it. A reconstruction may have been missed, and no other thickness was tried."], "caution": "The crystal's structure or ground state is in some doubt; see the notes after the results.", "values": {"surface_energy_J_per_m2": 2.4, "work_function_eV": 3.68, "tensile_surface_stress_averaged_over_directions_N_per_m": 1.6, "outer_atoms_move_out_from_slab_middle_A": {"Mo": -0.23, "Sc": -0.07}}, "structure": {"cell": {"a": 6.539, "b": 12.628, "c": 6.774}, "sites": [["Sc", "8d", 0.0032, 0.0929, 0.1697], ["Mo", "4c", 0.1651, 0.25, 0.4943], ["Mo", "8d", 0.1708, 0.6236, 0.3334], ["Si", "4c", 0.0329, 0.25, 0.8749], ["Si", "4c", 0.299, 0.25, 0.1383], ["Si", "8d", 0.1642, 0.0449, 0.5372]], "relaxed_in": "r²SCAN", "starting_structure": "a calculated one from the Materials Project", "slab": {"atoms": 72, "thickness_A": 13.5, "surface_cell": {"a": 6.54, "b": 12.63, "gamma": 90.0}}}, "ground_state": {"method": "r²SCAN", "program": "dft", "energy_above_hull_meV_per_atom": 0, "magnetic_order": "none"}, "notes_on_the_results": {"notes": ["The remaining notes are on the crystal's structure and ground state.", "Learned potentials relaxed some other structures of this formula and put them higher, and DFT didn't calculate them, so one may still be lower."]}, "run_times": {"this_property": ["The learned potential PET-OMat, first guess at the structure, which DFT may not use (36 atoms): 11 s on 4 vCPUs (AMD EPYC).", "The learned potential PET-OMat, screening and relaxations of candidate slabs, 4 runs: from 57 s (at most 112 atoms, 1 face) to 4.8 min (at most 112 atoms, 12 faces) on 16 vCPUs (AMD EPYC), summing to 9.8 min.", "r²SCAN relaxation in a fixed cell, 4 runs (cell with vacuum): from 36 s (36 atoms, 36 k-points, 5 steps) to 2.5 min (72 atoms, 18 k-points, 7 steps) on 16 vCPUs (AMD EPYC), summing to 5.6 min.", "r²SCAN single point, 7 runs: from 26 s (36 atoms, 72 k-points, cell with vacuum) to 1.8 min (72 atoms, 40 k-points, cell with vacuum) on 16 vCPUs (AMD EPYC), summing to 6.9 min.", "Together these used 5.9 vCPU-hours.", "These runs were for 4 cuts of its faces together."]}}